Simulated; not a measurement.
{"formula": "PtSi3P2", "space_group": "P1", "property": "doping limits", "method": {"name": "r²SCAN supercells of the charged native defects, at one k-point, corrected for their size, and set against HSE06's band edges", "program": "VASP 6.6.1, with our DFT code for the band edges and the permittivity, and pydefect 0.10.1 for the correction", "known_error": "Where two crystals' limits differed by 0.75 eV or more, the one with the lower value had reached the higher measured carrier density in 26 of 26 p-type pairs, mostly against three oxides, and 36 of 47 n-type ones, and in wide gaps the limits can be too hopeful by 0.7 eV or more."}, "notes": ["A limit is the Fermi level at which the first of these native defects costs nothing, and says nothing of whether a dopant dissolves or is shallow."], "values": {"host_band_gap_eV": 1.02, "p_type_limit_above_valence_band_eV": 0.28, "n_type_limit_below_conduction_band_eV": -0.39, "growth_for_these_limits": "the best for each doping"}, "structure": {"cell": {"a": 4.868, "b": 5.502, "c": 8.104, "alpha": 91.51, "beta": 93.48, "gamma": 108.03}, "sites": [["Pt", "1a", 0, 0, 0], ["Pt", "1a", 0.1471, 0.283, 0.442], ["Si", "1a", 0.2045, 0.7375, 0.8379], ["Si", "1a", 0.3245, 0.0389, 0.2457], ["Si", "1a", 0.5012, 0.3092, 0.6743], ["Si", "1a", 0.7083, 0.6155, 0.1107], ["Si", "1a", 0.8134, 0.2471, 0.1961], ["Si", "1a", 0.8156, 0.8932, 0.5152], ["P", "1a", 0.339, 0.403, 0.9203], ["P", "1a", 0.4431, 0.682, 0.3273], ["P", "1a", 0.6423, 0.9778, 0.7593], ["P", "1a", 0.9427, 0.5554, 0.6046]], "relaxed_in": "r²SCAN", "starting_structure": "a calculated one from the Materials Project"}, "ground_state": {"method": "r²SCAN", "program": "our DFT code", "energy_above_hull_meV_per_atom": 0, "magnetic_order": "none"}, "notes_on_the_results": {"notes": ["The limits are from vacancies of Pt, Si and P; interstitial Pt, Si and P; the antisites Pt on Si, Pt on P, Si on Pt, Si on P, P on Pt and P on Si. Of the sites of Si and P, only three each were calculated. Net charges are in brackets, with any spin. The elements' usual charges are no guide here, so each is taken with its electrons paired at growing charges of both signs, up to one that is too great for it, and beyond 4 only as far as its ions' full charges lead. Unpaired electrons are tried where one of those states has a level for them. A listed state needn't be the defect's stable one anywhere in the gap, and at a high charge may include carriers that the host traps beside it. A defect that rebuilds its bonds in a way that wasn't calculated may cost less, which would make a limit too hopeful. The supercell has 48 atoms, and its images lie 9.7 Å apart. There, at one mean-value k-point, away from Γ, VASP relaxed 254 defect structures with PBEsol, and then, with r²SCAN, each defect's best at each charge that it held. A relaxation stops, often at its first step in the second functional, once it is predicted to gain under 4 meV more in the first or 8 meV in the second, and that gain is counted. One that runs out of steps may have up to 50 meV left. The size correction (after Kumagai and Oba) uses a static permittivity of 17.3 to 18.7 by axis.", "Aligned by the mean electrostatic potential, HSE06's valence-band top lies 0.24 eV below r²SCAN's, and its conduction-band bottom 0.06 eV above r²SCAN's, whose gap is 0.72 eV with the supercell's settings. These values leave out spin–orbit coupling, which narrows the ground state's gap by 0.02 eV. The chemical potentials are bounded by the crystal's competing phases, calculated in our DFT code with r²SCAN at 0 K. Any lower form of its own formula is ignored.", "p-type limit: 0.28 eV, counted from the valence-band top into the gap. With the Fermi level there, P on Si (+) costs nothing. By HSE06's edges that is too near the edge to tell whether p-type doping is hindered. This is in the growth that favours p-type doping most, with chemical potentials, counted from the elements at 0 K, of −1.38 eV for Pt, 0.00 eV for Si and −0.68 eV for P, in equilibrium with elemental Si and solid PtSi from the Materials Project.", "In that growth, with the Fermi level at the valence-band top, the formation energies, in the order in which the donors would pin it, are −0.28 eV for P on Si (+), 1.34 eV for Pt on Si (2+), 3.26 eV for interstitial Si (4+), 2.65 eV for interstitial Si (3+, spin 1/2), 1.81 eV for Si on Pt (2+), 2.77 eV for Pt on P (3+), 2.97 eV for the Si vacancy (3+, spin 1/2), 3.25 eV for interstitial P (3+), 2.19 eV for interstitial Si (2+), 3.46 eV for the P vacancy (3+), 1.18 eV for Pt on P (+), 4.74 eV for interstitial Pt (4+), 3.96 eV for interstitial Pt (3+, spin 1/2), 5.37 eV for Pt on Si (4+), 2.81 eV for the P vacancy (2+, spin 1/2), 2.88 eV for the Si vacancy (2+), 1.60 eV for Pt on Si (+, spin 1/2), 3.36 eV for interstitial Pt (2+), 3.43 eV for interstitial P (2+, spin 1/2), 1.84 eV for Si on Pt (+, spin 1/2), 1.91 eV for P on Pt (+), 4.09 eV for the Pt vacancy (2+), 2.23 eV for the P vacancy (+), 2.49 eV for the Si vacancy (+, spin 1/2), 3.18 eV for interstitial Pt (+, spin 1/2), 3.19 eV for interstitial P (+) and 4.26 eV for the Pt vacancy (+, spin 1/2). Where a defect costs more at a greater charge, by these energies it never takes that charge with the Fermi level in the gap. P on Si (+) has 2 Si at 2.30 to 2.34 Å and 2 Pt at 2.45 Å, where Si had 2 Si at 2.36 Å and 2 Pt at 2.46 Å.", "n-type limit: −0.39 eV, counted from the conduction-band bottom into the gap, and so inside the band. Only with the Fermi level there would Si on P (−) cost nothing. This is in the growth that favours n-type doping most, with chemical potentials, counted from the elements at 0 K, of −1.90 eV for Pt, −0.12 eV for Si and −0.24 eV for P, in equilibrium with solid PtP₂ from the Materials Project and solid SiP from the Materials Project.", "In that growth, with the Fermi level at the conduction-band bottom, the formation energies, in the order in which the acceptors would pin it, are 0.39 eV for Si on P (−), 0.75 eV for P on Si (−), 3.61 eV for the P vacancy (4−, spin 1/2), 3.81 eV for Pt on Si (4−), 3.99 eV for the Si vacancy (4−), 2.06 eV for the Si vacancy (2−), 3.11 eV for Pt on Si (3−, spin 1/2), 3.23 eV for the P vacancy (3−), 3.28 eV for Pt on P (3−), 3.35 eV for the Si vacancy (3−, spin 1/2), 2.81 eV for Pt on P (2−, spin 1/2), 2.89 eV for Pt on Si (2−), 2.90 eV for the Pt vacancy (2−), 3.27 eV for the P vacancy (2−, spin 1/2), 5.27 eV for interstitial P (3−), 1.77 eV for P on Pt (−), 2.22 eV for the Si vacancy (−, spin 1/2), 4.57 eV for interstitial P (2−, spin 1/2), 4.58 eV for interstitial Pt (2−), 4.68 eV for interstitial Si (2−), 2.52 eV for Pt on P (−), 2.54 eV for the P vacancy (−), 3.12 eV for Pt on Si (−, spin 1/2), 3.17 eV for the Pt vacancy (−, spin 1/2), 3.42 eV for interstitial P (−), 4.08 eV for interstitial Pt (−, spin 1/2) and 4.61 eV for interstitial Si (−, spin 1/2). Where a defect costs more at a greater charge, by these energies it never takes that charge with the Fermi level in the gap. Si on P (−) has 3 Si at 2.32 to 2.36 Å and 1 Pt at 2.43 Å, where P had 3 Si at 2.29 to 2.33 Å and 1 Pt at 2.46 Å.", "The Pt vacancy (4+), the Pt vacancy (3+), the Si vacancy (4+), Pt on Si (3+), Pt on P (5+), Pt on P (2+), Pt on P (4+), Si on Pt (4+), Si on Pt (3+), Si on P (+), P on Pt (3+), P on Pt (2+), P on Si (3+) and P on Si (2+) are left out, since each doesn't hold that charge here, and takes electrons from the valence band or from distant atoms. The Pt vacancy (4−), the Pt vacancy (3−), interstitial Pt (4−), interstitial Pt (3−), interstitial Si (4−), interstitial Si (3−), Si on Pt (2−), Si on Pt (−), Si on P (3−), Si on P (2−), P on Pt (3−), P on Pt (2−), P on Si (3−) and P on Si (2−) are left out, since each doesn't hold that charge here, and gives electrons to the conduction band or to distant atoms. Whether a defect holds a charge was tested only in PBEsol or r²SCAN, so a state that is left out might be held with the Fermi level between r²SCAN's band edge and HSE06's. The n-type limit lies beyond r²SCAN's own band edge, so such a state could pin the Fermi level sooner. A hole or an electron in a wide orbital that is made of a band's own states is taken to move with that band's edge from r²SCAN to HSE06. The formation energies above include that change, which is 0.24 eV for the Pt vacancy (+, spin 1/2), 0.47 eV for the Si vacancy (2+), 0.24 eV for the Si vacancy (3+, spin 1/2), 0.47 eV for the P vacancy (3+), 0.24 eV for the P vacancy (2+, spin 1/2), 0.47 eV for interstitial Pt (2+), 0.95 eV for interstitial Pt (4+), 0.71 eV for interstitial Pt (3+, spin 1/2), 0.24 eV for interstitial Pt (+, spin 1/2), 0.47 eV for interstitial Si (4+), 0.24 eV for interstitial Si (3+, spin 1/2), 0.95 eV for Pt on Si (4+), 0.47 eV for Pt on P (3+), 0.24 eV for Si on Pt (+, spin 1/2), 0.26 eV for the Si vacancy (4−), 0.19 eV for the Si vacancy (3−, spin 1/2), 0.13 eV for interstitial Pt (2−), 0.06 eV for interstitial Pt (−, spin 1/2), 0.13 eV for interstitial P (3−), 0.06 eV for interstitial P (2−, spin 1/2), 0.13 eV for Pt on Si (4−), 0.13 eV for Pt on P (3−), 0.06 eV for Pt on P (2−, spin 1/2), 0.13 eV for P on Pt (−) and 0.13 eV for P on Si (−).", "The remaining notes are on the crystal's structure and ground state.", "At its size, the gap in r²SCAN is typically 20 to 40% too narrow, by our tests, and can be under half the real one."]}, "run_times": {"this_property": ["Our DFT code, r²SCAN single point (12 atoms, 48 k-points): 16 s on 4 vCPUs (AMD EPYC).", "Our DFT code, HSE06 single point with band energies (12 atoms, 80 k-points, bands at 7 k-points): 3.8 min on 16 vCPUs (AMD EPYC).", "Our DFT code, r²SCAN single point with band energies (12 atoms, 96 k-points, bands at 4 k-points): 19 s on 4 vCPUs (AMD EPYC).", "Our DFT code, r²SCAN DFPT Γ-point phonons, permittivity and Born charges with their ground state (12 atoms, 120 k-points, further k-points of its own for the field's response): 2.0 min on 16 vCPUs (AMD EPYC).", "pydefect, finite-size charge corrections, 313 runs: 1 to 4 s each on 4 vCPUs, summing to 11 min.", "Its runs, timed or not, include those on the perfect crystal, and any on an element, but not those behind its hull of competing phases."]}}